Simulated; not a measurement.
{"formula": "MgPt2B", "space_group": "P6_222", "property": "electric field gradients and quadrupole couplings", "method": {"name": "r²SCAN", "program": "dft", "known_error": "These runs use's own PAW data, which differ from the ground state's."}, "notes": ["The gradients are for atoms at rest. Vzz is the tensor's principal value of largest size. A coupling is the size of eQVzz/h, for the isotope's tabulated quadrupole moment Q (Stone, IAEA, INDC(NDS)-0833, 2021).", "Spin–orbit coupling is left out, which can move the gradients at and beside Pt. In our tests it moved some heavy elements' by next to nothing, and Bi's in Bi₂Se₃ by over half.", "We haven't compared a gradient at Pt with measurement, so the known error doesn't cover it."], "caution": "Some of these results are doubtful; see the notes after them.", "values": {"sites": {"Mg": {"Vzz_1e21_V_per_m2": -1.04, "asymmetry": 0.69, "isotope": "25Mg", "quadrupole_coupling_size_MHz": 5.03, "highest_NQR_line_MHz": 1.4}, "Pt": {"Vzz_1e21_V_per_m2": 18.0, "asymmetry": 0.79, "Vzz_axis": "at 79° to its shortest bond (to B)"}, "B": {"Vzz_1e21_V_per_m2": 1.31, "asymmetry": 0.5, "isotope": "11B", "quadrupole_coupling_size_MHz": 1.28, "highest_NQR_line_MHz": 0.668}}}, "structure": {"cell": {"a": 5.221, "c": 7.573}, "sites": [["Mg", "3c", 0.5, 0, 0], ["Pt", "6i", 0.1477, 0.2954, 0], ["B", "3d", 0.5, 0, 0.5]], "relaxed_in": "r²SCAN", "starting_structure": "a calculated one, made by putting other elements into a structure from the Materials Project or the Crystallography Open Database and relaxing it with the learned potential PET-OMat"}, "ground_state": {"method": "r²SCAN", "program": "dft", "energy_above_hull_meV_per_atom": 52, "magnetic_order": "none"}, "notes_on_the_results": {"notes": ["By Löwdin's projections in the DFT code, Pt's d orbitals hold 9.02 electrons, and dxy + dx²−y² − (dxz + dyz)/2 − dz² is −0.27, with z along the axis of Vzz. These counts move charge from anions to cations, so they compare only between sites with like neighbours, and to about 0.03 electron. A positive imbalance makes Vzz more positive, but uneven p orbitals, which aren't counted, often outweigh it.", "The gradient at Pt is what is left of large parts that cancel.", "At Mg and B, a coarser mesh of k-points may change the gradient by up to a quarter, or by 0.04 × 10²¹ V/m² where it is small."]}, "run_times": {"this_property": ["r²SCAN single point with electric field gradients (12 atoms, 1,296 k-points): 38 s on 4 vCPUs (Intel Xeon).", "r²SCAN single point with electric field gradients on a coarser k-mesh as a check (12 atoms, 700 k-points): 24 s on 4 vCPUs (Intel Xeon).", "r²SCAN single point (12 atoms, 700 k-points): 34 s on 4 vCPUs (AMD EPYC).", "Together these used 6.4 vCPU-minutes."]}}